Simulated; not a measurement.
{"formula": "AgIO3", "space_group": "Pbca", "property": "relaxed structure and ground state", "method": {"name": "PBE", "program": "dft", "in_general": "The crystal is relaxed with density functional theory in a plane-wave PAW code, using PBE, a GGA functional, with spin. DFT starts from a learned potential's guess (PET-MAD or PET-OMat) where that lies near the starting structure, and from the starting structure too where the guess goes far. A few collinear magnetic orders are tried wherever a moment survives, and the relaxation keeps the starting symmetry unless such an order lowers it. All this is at 0 K, for perfectly ordered crystals, without zero-point energy, spin–orbit coupling, a Hubbard U or long-range dispersion forces."}, "structure": {"cell": {"a": 5.79, "b": 7.668, "c": 15.144}, "sites": [["Ag", "8c", 0.2245, 0.1424, 0.2096], ["I", "8c", 0.202, 0.6031, 0.9165], ["O", "8c", 0.0181, 0.6999, 0.4143], ["O", "8c", 0.0219, 0.568, 0.0908], ["O", "8c", 0.1974, 0.1046, 0.8004]], "relaxed_in": "PBE", "starting_structure": "a calculated one from the Materials Project", "before_relaxation": {"space_group": "Pca2_1", "cell": {"a": 15.531, "b": 7.364, "c": 5.798}, "sites": [["Ag", "4a", 0.2039, 0.096, 0], ["Ag", "4a", 0.2084, 0.6339, 0.0308], ["I", "4a", 0.0837, 0.8596, 0.5249], ["I", "4a", 0.0894, 0.3648, 0.4359], ["O", "4a", 0.0824, 0.1827, 0.216], ["O", "4a", 0.0825, 0.5629, 0.2411], ["O", "4a", 0.0895, 0.0592, 0.7165], ["O", "4a", 0.0985, 0.6749, 0.7354], ["O", "4a", 0.1958, 0.867, 0.4099], ["O", "4a", 0.2065, 0.3626, 0.4809]]}}, "values": {"volume_Å3_per_atom": 16.81, "density_g_per_cm3": 5.59, "formation_energy_eV_per_atom": -0.255, "band_gap_eV": 2.3, "least_direct_gap_eV": 2.3, "magnetic_order": "none"}, "notes_on_the_results": {"notes": ["Relaxed AgIO₃: space group Pbca, 40 atoms in the primitive cell, 16.81 Å³ per atom, 5.59 g/cm³", "The crystal began in space group Pca2_1 with 40 atoms in the primitive cell, and ended within 0.03 Å of this higher symmetry.", "Neighbours: Ag has 4 O (2 at 2.38 and 2 at 2.39 Å) and 2 Ag at 3.14 Å [AgO₄, with angles of 79 to 135°]. I has 3 O at 1.85 Å [IO₃ trigonal pyramid]. O1 has 1 I at 1.85 Å and 1 Ag at 2.39 Å (I–O–Ag 120°). O2 has 1 I at 1.85 Å and 1 Ag at 2.39 Å (I–O–Ag 130°). O3 has 1 I at 1.85 Å and 2 Ag at 2.38 Å.", "The strongest bonds, judged by their lengths, form layers, and the shortest contact between those is I–O at 2.85 Å.", "DFT ends in this structure both from the starting structure and from a learned potential's guess.", "Formation energy: −0.255 eV per atom, from fcc Ag (space group Fm-3m), solid I₂ (space group Cmce) and O₂ molecules.", "Magnetism: no moments survive from a start with parallel spins.", "Band gap (PBE): 2.30 eV, direct, at Γ."]}, "run_times": {"this_calculation": ["The learned potential PET-MAD, first guess at the structure, which DFT may not use (40 atoms): 17 s on 4 vCPUs (AMD EPYC).", "PBE single point, 2 runs (40 atoms, 18 k-points, spin-polarised): 73 to 78 s each on 4 vCPUs (AMD EPYC).", "PBE relaxation, 4 runs (40 atoms): from 27 s (60 k-points, 2 steps) to 75 s (18 k-points, 10 steps) on 16 vCPUs, summing to 3.1 min.", "PBE single point with band energies (40 atoms, 18 k-points, bands at 36 k-points): 40 s on 16 vCPUs (AMD EPYC).", "PBE single point with band energies (40 atoms, 18 k-points, bands at 4 k-points): 39 s on 4 vCPUs (AMD EPYC).", "Together these used 74 vCPU-minutes."]}}